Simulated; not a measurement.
{"formula": "Ti", "space_group": "P6_3/mmc", "property": "sound speeds, the Debye temperature, and rough estimates of the thermal conductivity", "method": {"name": "Christoffel's equation for sound, starting from the crystal as relaxed in r²SCAN+D3", "program": "dft", "run_in": "r²SCAN+D3", "by_quantity": ["Debye temperature, longitudinal speed of sound, transverse speed of sound: r²SCAN+D3, from the elastic constants"], "in_general": "The elastic constants, from strained cells in the ground state's own method, give the speeds and the Debye temperature. Cahill's model gives the conductivity of a glass, and Slack's formula a rough one for the crystal, with no scattering calculated and the anharmonicity guessed from Poisson's ratio. In our test on 51 measured crystals, with r²SCAN's elastic constants, Slack's was typically off by a factor of 2.6, either way. The ground state's own program gives the stresses. Our own scripts fit the elastic constants to them, and apply the published formulas."}, "structure": {"cell": {"a": 2.913, "c": 4.601}, "sites": [["Ti", "2c", "1/3", "2/3", 0.25]], "relaxed_in": "r²SCAN+D3", "starting_structure": "a measured one from the Crystallography Open Database"}, "values": {"longitudinal_sound_speed_of_a_polycrystal_in_km/s": 6.43, "shear_sound_speed_of_a_polycrystal_in_km/s": 3.41, "Debye_mean_of_the_sound_speeds_in_km/s": 3.8, "highest_sound_speed_in_any_direction_in_km/s": 6.6, "lowest_sound_speed_in_any_direction_in_km/s": 3.34, "acoustic_impedance_of_a_polycrystal_in_MRayl": 30.2, "Debye_temperature_from_the_elastic_constants_in_K": 441, "least_lattice_thermal_conductivity_at_300_K_by_Cahill's_model_in_W/(m_K)": 0.96, "lattice_thermal_conductivity_at_300_K_by_Slack's_formula_in_W/(m_K)": null}, "notes_on_the_results": {"notes": ["Sound, from the elastic constants by the DFT code's r²SCAN+D3: in a polycrystal 6.43 km/s lengthwise and 3.41 in shear, from a bulk modulus of 122 GPa, a shear modulus of 54.5 GPa and a density of 4.70 g/cm³. Its acoustic impedance is 30.2 MRayl.", "The three waves' speeds in km/s are 6.45, 3.34 and 3.34 along a; 6.60, 3.34 and 3.34 along c. Over all directions they range from 3.34 to 6.60.", "Debye temperature: 441 K, from a mean speed of 3.80 km/s, which is over the single crystal's directions and weights the slowest waves most.", "Cahill's model gives 0.96 W/(m K) at 300 K for the conductivity that its lattice would have as a glass, which is roughly the least that it could have.", "In r²SCAN+D3 it is a metal, whose electrons carry and scatter heat, so Slack's estimate is left out."]}, "run_times": {"this_calculation": ["r²SCAN+D3 relaxation in a fixed cell for the elastic constants, 4 runs (2 atoms, 14,112 k-points): from 3 s (1 step) to 33 s (3 steps) on 16 vCPUs (AMD EPYC), summing to 71 s."]}}